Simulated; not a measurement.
{"formula": "Sr2Cu3O5", "space_group": "Cmmm", "property": "barrier to an ion's migration", "of": {"ion": "Sr", "charge": 2, "mechanism": "interstitial", "path": "the easiest"}, "method": {"name": "HSE06 in a supercell, on paths from nudged elastic bands in the learned potential PET-OMat", "program": "The DFT code, with UPET 0.3.1 and ASE 3.30 for the paths", "known_error": "In our tests on 21 barriers of charged defects in insulators, nearly all of them vacancies, HSE06 missed the measured one by 0.16 eV on average and was too low in 17, where r²SCAN missed by 0.13 eV; none of those tests was on a magnet."}, "notes": ["The barrier is the least energy, above the lowest form of one isolated interstitial, at which the hops that were found join into an endless path. The energy to make the interstitial, its binding to other defects, and zero-point motion are left out.", "The potential's own figures, the hops' lengths and the size corrections come from structures that the learned potential PET-OMat relaxed and DFT didn't. The potential was trained on PBE, and has no notion of charge.", "Each energy has its own size correction, for the strain between the defect and its periodic copies, which the potential finds in a cell of 320 atoms.", "HSE06 samples the supercell's whole zone with a mesh of 8 k-points.", "The search follows a limited number of forms and hops, and can miss a lower path.", "Fixed settings of the search for hops, unless a run says otherwise: BFGS relaxes the defect's forms to 0.015 eV/Å or for 150 steps, whichever comes first. Each hop is first relaxed halfway along, in up to 5 of the roomiest ways past the atoms in between. Only hops that may bear on a barrier, and a few more, get a band, by one of those ways. Another way gets one only if its middle lies below that band's top, so a lower way can be missed. A band starts with 5 to 9 images between its ends, and has springs of 1 eV/Å² and the improved tangent. FIRE moves it to 0.3 eV/Å or for 25 steps, and then, with its top image climbing and looser limits for the others, to 0.04 eV/Å or for 80 steps. A band that passes a resting place is split there. A top image that hasn't settled is then moved on its own, by BFGS. A hop is given up if its ends relax to other places, if over 0.12 eV/Å is left on its top image, or if an atom jumps over 2.2 Å between images. In a larger cell BFGS relaxes each form and saddle to 0.01 eV/Å or for 110 steps, with a saddle kept from moving along its unstable mode, or along its band if none is found. It counts as lost there if its fastest atom's distance to one of its 4 nearest neighbours changes by over 0.3 Å. Any band still running 120 minutes into the search is stopped, and so is any relaxation at 180 minutes.", "Fixed settings of the denser bands in PET-OMat: up to 12 hops that still have no saddle, and may decide the easiest path or the barrier that was asked for, get such bands from two starts, and keep the lower. Those have 7 to 35 images between their ends, whatever number the run has set, and springs of 5 eV/Å². FIRE moves them whole for up to 250 steps, and only then do their top images climb, by BFGS. They are given up 220 minutes into the search, and in this potential the search's other two limits on time are 180 minutes longer than usual.", "Fixed settings of DFT's correction of a hop: it takes up to 10 quasi-Newton steps, which start from the potential's force constants and move no atom over 0.2 Å. They end once the next is predicted to change the energy by under 0.02 eV, or 0.06 after the last that is allowed, and that change is added. A saddle whose first forces reach 0.15 eV/Å (rms) is also tested by a step off it, if any step is left. HSE06 takes its own such steps after the semilocal functional's, from that one's geometry and force constants wherever it has settled the cell.", "The remaining notes are on the crystal's structure and ground state.", "r²SCAN can choose the wrong magnetic order, or give one to a crystal that really has none."], "caution": "Some of these results are doubtful; see the notes after them.", "values": {"barrier_eV": 1.61, "path_crosses_the_crystal": "along a", "hops_calculated_in_DFT": [{"between": "two like interstitial sites", "length_Å": 2.46, "direction": "in the ab plane", "saddle_above_the_lowest_form_eV": 1.61}, {"between": "two like interstitial sites", "length_Å": 2.64, "saddle_above_the_lowest_form_eV": 1.61}], "neighbours_of_the_moving_ion": {"at_the_limiting_saddle": "4 O at 2.39 Å and 4 Cu at 2.65 Å", "nearest_other_atom_there": "Sr at 3.26 Å", "nearest_O_there_had_they_not_moved": "2.19 Å"}, "size_correction_in_the_barrier_eV": 0.01, "by_the_learned_potential_alone": {"barrier_eV": 1.37, "energies_along_the_limiting_hop_without_size_correction_eV": [0.54, 0.76, 1.16, 1.37, 1.19, 0.78, 0.55], "limiting_hop_bows_by_Å": 0.0}}, "structure": {"cell": {"a": 3.916, "b": 19.346, "c": 3.473}, "sites": [["Sr", "4i", 0, 0.1017, 0], ["Cu", "2c", 0.5, 0, 0.5], ["Cu", "4j", 0, 0.3009, 0.5], ["O", "2d", 0, 0, 0.5], ["O", "4j", 0, 0.203, 0.5], ["O", "4j", 0, 0.3998, 0.5]], "relaxed_in": "r²SCAN", "starting_structure": "a calculated one from the Materials Project"}, "ground_state": {"method": "r²SCAN", "program": "dft", "energy_above_hull_meV_per_atom": 7, "magnetic_order": "antiferromagnetic"}, "notes_on_the_results": {"notes": ["The supercell has 80 atoms and repeats every 10.5 Å, with the crystal's lattice held. The interstitial is made by adding Sr²⁺, against a uniform background charge, so no polaron goes with it. The lattice is r²SCAN's, and HSE06's own could give another barrier. The potential has no notion of charge, so its own energies may be those of another charge.", "As the potential relaxes it, without DFT, the interstitial is at (0.50, 0.21, 0.14), with 5 O at 2.32 to 2.67 Å and 4 Cu at 2.72 to 3.07 Å (1 atom of Cu has moved 2.0 Å).", "For comparison, r²SCAN by the DFT code puts the limiting saddle 1.55 eV above the same form of the interstitial, with the same correction for the cell's size, where HSE06 has 1.61.", "The supercell's net moment is 0.0 μB with the interstitial at rest, and 0.0 at the saddle. Each was started from one pattern of spins, and other states of the spins or orbitals, which weren't searched, could shift the barrier.", "On the interstitial as r²SCAN had relaxed it, HSE06 found forces of 0.22 eV/Å (rms), and took 2 steps, which moved atoms by up to 0.14 Å. On the saddle as r²SCAN had relaxed it, HSE06 found forces of 0.15 eV/Å (rms), and took 2 steps, which moved atoms by up to 0.03 Å.", "Of 5 candidate hops, the potential has a finished band for 4. The search dropped 1 of the 5 beforehand, for lying over about 5 eV halfway or for sliding to another resting place. With no correction for the cell's size, it has the limiting hop's top at 1.37 eV. The lowest hops that this calculation left to the potential are one of 0.95 Å along c, with its top at 0.55 eV; one of 2.52 Å along c, at 4.15 eV by a path that bows 4.0 Å.", "To the potential this lattice is squeezed, with a mean pressure of 3.8 GPa, which can shift its own values. PET-OMat takes no spins as input, and learned mostly from parallel ones.", "In the supercell the potential has 1.37 eV for the saddle that limits its own easiest path, and on the same structures, with no atom moved, a second potential, MACE-MPA-0, has 1.35 eV.", "The remaining notes are on the crystal's structure and ground state.", "Learned potentials relaxed some other structures of this formula and put them higher, and DFT didn't calculate them, so one may still be lower.", "Without a U, the gap in r²SCAN of a compound with moments on an open d shell can be several times too narrow."]}, "run_times": {"this_property": ["PBEsol+U single point, 2 runs (20 atoms, 16 k-points, spin-polarised): 6 to 8 s each on 4 vCPUs.", "PBEsol+U search for the lowest filling of the orbitals (20 atoms, 16 k-points, spin-polarised, light settings): 10 s on 4 vCPUs (AMD EPYC 9R45).", "HSE06 single point, 2 runs (20 atoms, 12 k-points, spin-polarised): 2.0 to 2.3 min each on 16 vCPUs (AMD EPYC).", "HSE06 single point, 9 runs (81 atoms, 8 k-points, spin-polarised, charged cell): 54 to 96 min each on 32 vCPUs (AMD EPYC), summing to 11 h.", "r²SCAN single point (20 atoms, 12 k-points, spin-polarised): 12 s on 4 vCPUs (AMD EPYC).", "r²SCAN single point, 11 runs (81 atoms, 8 k-points, spin-polarised, charged cell): 58 to 89 s each on 16 vCPUs, summing to 13 min.", "The learned potential PET-OMat, relaxations and nudged elastic bands for an interstitial's hops, then single points of the smaller cell in MACE-MPA-0 (81 atoms, at least 4 paths, minima and saddles relaxed again with 321 atoms): 13 min on 16 vCPUs (Intel Xeon).", "The learned potential PET-OMat, finite-difference Hessian to precondition DFT's steps, 3 runs (81 atoms): 46 to 81 s each on 4 vCPUs, summing to 2.9 min.", "Together these used 361 vCPU-hours."]}}